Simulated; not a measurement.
{"material": "amorphous ZrO₂ on InAs", "family": "amorphous insulators on silicon, germanium and other cubic channels", "design": {"channel": "InAs", "host": "Zr", "guest": "Zr", "share": 0.1, "nitrogen": 0}, "what": "one periodic stack of amorphous ZrO₂ and InAs(001), with two interfaces", "formula": "In48Zr50As40O112", "method": "A stack is periodic, with two abrupt interfaces on InAs(001), and has no native oxide, interlayer, hydrogen or fixed charge. Both of the channel's faces end in In. The insulator has just enough extra anions to take the electrons of the faces' cut bonds. The insulator was melted and quenched between the faces by the learned potential PET-MAD, with every mass set to 25 u, under restraints that keep the channel whole, its back bonds free of anions, the anions apart and the film unpolarised. Then r²SCAN relaxed it for up to about eight steps at one k-point, with the channel's inner planes held, and lined up the two sides by the potentials at their atoms. The insulator's edges are medians over 6 cells of the glass alone, which PET-MAD quenched and r²SCAN relaxed. They are from PBE0 with 1/ε∞ of exact exchange, in one snapshot of PET-MAD's zero-point and 300 K vibrations. The channel's edges are HSE06's at r²SCAN's lattice, with the valence edge raised as spin–orbit coupling raises r²SCAN's. The code is our DFT code, but for the channel's lattice and spin–orbit shift and the glass's ε∞, which are VASP's.", "check_against_measurements": {"summary": "This method failed its check, against internal photoemission from one group on 12 channels and photoemission from seven groups on silicon. Between channels, a change in the insulator's conduction edge over the channel's valence edge was 0.68 eV off (root mean square), where 0.5 was allowed and predicting no change gives 0.70. A change of insulator was 0.69 eV off for electrons, against 0.64, and 0.87 for holes, against 0.92. Without silica, both were about twice as far off as predicting no change. Against internal photoemission, the conduction edges of insulators other than silica lay 0.5 eV too low on silicon, on average, and 0.5 eV too high on germanium. Barriers for holes were 0.7 eV too high on average, and Al₂O₃'s and HfO₂'s on silicon 0.9 to 2.3 eV too high. Nine of the alloy channels weren't compared, SiGe among them. The channel's gap, which the barrier for electrons subtracts, is unchecked, as are the density, the permittivity and the bonds.", "properties": {}}, "caveats": ["The potential feels no long-range field, and it sets where the ions near the interface end up, and so the interface's dipole. Melting eight pairs again in r²SCAN moved their mean barriers by up to 0.7 eV, and the standard errors leave that out.", "A stack has a gap if r²SCAN gives it over 0.3 eV at its one k-point. The others are averaged in, and the mean is unsound if they are the majority.", "By our own rule, a cell is partly crystallised if its cations' strongest Bragg peak is over half a perfect crystal's. Glassy ones have 0.15 to 0.4 of it, and some lie between.", "The hybrid's gaps of these glasses can miss those of real films by about 2 eV either way. Silica's is 9.9 eV against a measured 8.9 (Afanas'ev and Stesmans, 2000)."], "this_stack": {"electron_barrier_ev": 2.93, "hole_barrier_ev": 2.282, "r2scan_gap_at_one_k_point_ev": 1.242}, "mean_of_all_stacks": {"electron_barrier_ev": 2.858, "hole_barrier_ev": 2.354, "percent_with_a_gap": 100.0}, "partly_crystallised": false, "strongest_bragg_peak_of_the_cations": 0.208, "mean_atom_of_the_channel_faces": {"bonds_to_insulator_anions": 2.25, "bonds_to_insulator_cations": 0.062, "bonds_along_the_face": 0.0, "share_with_under_four_bonds": 0.0}, "largest_force_left_ev_angstrom": 0.311, "quench_ps": 13.8, "structure_from_learned_potential": {"lattice_angstrom": [[12.219, 0.0, 0.0], [0.0, 12.219, 0.0], [0.0, 0.0, 32.107]], "sites_fractional": [["In", 0.0415, 0.0434, 0.4706], ["In", 0.2409, 0.2487, 0.4759], ["In", 0.0246, 0.5771, 0.4861], ["In", 0.2538, 0.7574, 0.4758], ["In", 0.5325, 0.0268, 0.4753], ["In", 0.7405, 0.2592, 0.4715], ["In", 0.5312, 0.518, 0.4772], ["In", 0.813, 0.8236, 0.4675], ["As", 0.1235, 0.4028, 0.4375], ["As", 0.3786, 0.1303, 0.4284], ["As", 0.1428, 0.8908, 0.4263], ["As", 0.3874, 0.6328, 0.4331], ["As", 0.6316, 0.3898, 0.4223], ["As", 0.8873, 0.1479, 0.4282], ["As", 0.6435, 0.8983, 0.4248], ["As", 0.8906, 0.6506, 0.428], ["In", 0.0132, 0.272, 0.382], ["In", 0.2632, 0.0105, 0.3781], ["In", 0.0154, 0.7656, 0.3787], ["In", 0.2557, 0.5045, 0.3836], ["In", 0.5026, 0.2542, 0.3801], ["In", 0.768, 0.0193, 0.378], ["In", 0.5101, 0.7595, 0.3822], ["In", 0.7636, 0.5146, 0.3796], ["As", 0.125, 0.125, 0.333], ["As", 0.375, 0.375, 0.333], ["As", 0.125, 0.625, 0.333], ["As", 0.375, 0.875, 0.333], ["As", 0.625, 0.125, 0.333], ["As", 0.875, 0.375, 0.333], ["As", 0.625, 0.625, 0.333], ["As", 0.875, 0.875, 0.333], ["In", 0.0, 0.0, 0.2854], ["In", 0.25, 0.25, 0.2854], ["In", 0.0, 0.5, 0.2854], ["In", 0.25, 0.75, 0.2854], ["In", 0.5, 0.0, 0.2854], ["In", 0.75, 0.25, 0.2854], ["In", 0.5, 0.5, 0.2854], ["In", 0.75, 0.75, 0.2854], ["As", 0.125, 0.375, 0.2378], ["As", 0.375, 0.125, 0.2378], ["As", 0.125, 0.875, 0.2378], ["As", 0.375, 0.625, 0.2378], ["As", 0.625, 0.375, 0.2378], ["As", 0.875, 0.125, 0.2378], ["As", 0.625, 0.875, 0.2378], ["As", 0.875, 0.625, 0.2378], ["In", 0.0, 0.25, 0.1903], ["In", 0.25, 0.0, 0.1903], ["In", 0.0, 0.75, 0.1903], ["In", 0.25, 0.5, 0.1903], ["In", 0.5, 0.25, 0.1903], ["In", 0.75, 0.0, 0.1903], ["In", 0.5, 0.75, 0.1903], ["In", 0.75, 0.5, 0.1903], ["As", 0.125, 0.125, 0.1427], ["As", 0.375, 0.375, 0.1427], ["As", 0.125, 0.625, 0.1427], ["As", 0.375, 0.875, 0.1427], ["As", 0.625, 0.125, 0.1427], ["As", 0.875, 0.375, 0.1427], ["As", 0.625, 0.625, 0.1427], ["As", 0.875, 0.875, 0.1427], ["In", 0.9986, 0.9978, 0.0931], ["In", 0.2481, 0.2525, 0.0944], ["In", 0.0004, 0.4997, 0.0961], ["In", 0.2541, 0.7468, 0.0958], ["In", 0.497, 0.0029, 0.0952], ["In", 0.7456, 0.2504, 0.094], ["In", 0.494, 0.499, 0.0922], ["In", 0.7506, 0.7512, 0.0953], ["As", 0.124, 0.379, 0.0468], ["As", 0.3708, 0.1252, 0.0446], ["As", 0.1402, 0.8794, 0.0466], ["As", 0.346, 0.6026, 0.0466], ["As", 0.6201, 0.3693, 0.042], ["As", 0.8534, 0.1085, 0.0464], ["As", 0.6155, 0.8689, 0.0485], ["As", 0.8814, 0.6276, 0.0484], ["In", 0.9682, 0.2636, 0.0135], ["In", 0.2804, 0.9797, 0.9939], ["In", 0.0405, 0.7231, 0.0049], ["In", 0.2266, 0.4711, 0.9813], ["In", 0.5197, 0.2131, 0.9952], ["In", 0.7185, 0.9902, 0.9943], ["In", 0.4722, 0.7427, 0.0107], ["In", 0.7476, 0.5143, 0.002], ["Zr", 0.6288, 0.754, 0.541], ["O", 0.839, 0.4568, 0.5977], ["O", 0.3435, 0.9687, 0.7074], ["O", 0.7675, 0.8427, 0.5299], ["O", 0.4001, 0.0742, 0.8585], ["O", 0.8219, 0.3762, 0.7734], ["Zr", 0.5065, 0.0498, 0.7162], ["O", 0.7498, 0.6092, 0.6653], ["Zr", 0.0529, 0.4019, 0.6399], ["O", 0.6645, 0.6131, 0.5022], ["O", 0.2357, 0.2105, 0.5971], ["Zr", 0.9616, 0.3998, 0.8226], ["Zr", 0.6668, 0.8314, 0.7781], ["O", 0.1996, 0.6925, 0.6072], ["O", 0.6116, 0.1959, 0.7367], ["O", 0.1344, 0.6865, 0.5126], ["O", 0.6257, 0.0852, 0.8881], ["Zr", 0.1095, 0.6853, 0.6605], ["O", 0.1173, 0.8592, 0.6413], ["Zr", 0.8608, 0.2702, 0.5786], ["Zr", 0.0552, 0.9775, 0.6748], ["Zr", 0.2305, 0.0463, 0.8688], ["Zr", 0.0712, 0.5585, 0.896], ["Zr", 0.038, 0.6126, 0.7602], ["Zr", 0.1606, 0.8181, 0.5735], ["Zr", 0.9706, 0.2861, 0.7353], ["O", 0.5484, 0.5249, 0.6714], ["Zr", 0.3258, 0.6685, 0.7392], ["O", 0.9935, 0.2283, 0.9514], ["O", 0.796, 0.339, 0.5272], ["O", 0.7616, 0.5216, 0.9353], ["O", 0.6237, 0.4812, 0.597], ["Zr", 0.1104, 0.2673, 0.9118], ["O", 0.3694, 0.5051, 0.7282], ["O", 0.5636, 0.0558, 0.9724], ["Zr", 0.935, 0.1241, 0.8417], ["O", 0.0494, 0.1033, 0.6375], ["O", 0.7451, 0.656, 0.5771], ["O", 0.5949, 0.6212, 0.9878], ["O", 0.6173, 0.1673, 0.4991], ["O", 0.5512, 0.8847, 0.8975], ["O", 0.1284, 0.1509, 0.5097], ["O", 0.9407, 0.7201, 0.646], ["Zr", 0.8529, 0.7376, 0.6983], ["O", 0.3685, 0.3061, 0.5103], ["Zr", 0.5078, 0.4114, 0.7159], ["O", 0.1211, 0.8519, 0.9109], ["Zr", 0.4985, 0.254, 0.5364], ["O", 0.4093, 0.3738, 0.8447], ["Zr", 0.5937, 0.6859, 0.6876], ["O", 0.9825, 0.782, 0.5678], ["O", 0.7492, 0.2708, 0.9233], ["O", 0.9156, 0.1231, 0.56], ["O", 0.3001, 0.8162, 0.7748], ["O", 0.7201, 0.9301, 0.8197], ["O", 0.5748, 0.876, 0.5861], ["O", 0.9216, 0.9184, 0.6998], ["O", 0.8904, 0.591, 0.7268], ["O", 0.4827, 0.2176, 0.9268], ["O", 0.3206, 0.8997, 0.6055], ["O", 0.4463, 0.0696, 0.5341], ["O", 0.589, 0.4348, 0.7745], ["Zr", 0.2044, 0.4032, 0.7293], ["Zr", 0.7211, 0.9463, 0.8808], ["Zr", 0.7746, 0.5387, 0.7699], ["O", 0.0849, 0.1154, 0.8806], ["O", 0.5967, 0.6196, 0.8869], ["O", 0.2666, 0.2319, 0.8759], ["Zr", 0.6807, 0.2649, 0.792], ["O", 0.6821, 0.6667, 0.7424], ["Zr", 0.9395, 0.8473, 0.914], ["O", 0.123, 0.2622, 0.7192], ["O", 0.5872, 0.9445, 0.7459], ["O", 0.2589, 0.4647, 0.8938], ["Zr", 0.3722, 0.2141, 0.8161], ["O", 0.0387, 0.5538, 0.6211], ["O", 0.6749, 0.3703, 0.6957], ["O", 0.1227, 0.9748, 0.7337], ["O", 0.783, 0.7817, 0.8864], ["O", 0.4101, 0.6674, 0.9241], ["Zr", 0.4784, 0.5685, 0.6067], ["O", 0.5179, 0.8542, 0.5083], ["O", 0.8045, 0.9547, 0.6058], ["Zr", 0.6638, 0.9344, 0.6357], ["O", 0.0791, 0.9731, 0.5647], ["Zr", 0.2665, 0.991, 0.7659], ["O", 0.0543, 0.4277, 0.9324], ["O", 0.4186, 0.5893, 0.8337], ["O", 0.2624, 0.7378, 0.6893], ["O", 0.9358, 0.3779, 0.6801], ["O", 0.2782, 0.3598, 0.7848], ["O", 0.9564, 0.6788, 0.9002], ["O", 0.2056, 0.3854, 0.6612], ["Zr", 0.3421, 0.3108, 0.6269], ["O", 0.5556, 0.7667, 0.8154], ["O", 0.6803, 0.3693, 0.8452], ["O", 0.1034, 0.4682, 0.8417], ["O", 0.1543, 0.6307, 0.9571], ["O", 0.7782, 0.178, 0.8293], ["O", 0.9175, 0.5629, 0.8029], ["O", 0.1834, 0.9344, 0.8241], ["O", 0.9032, 0.4867, 0.8775], ["Zr", 0.6256, 0.2532, 0.8868], ["Zr", 0.4846, 0.7474, 0.8688], ["Zr", 0.725, 0.2091, 0.6868], ["O", 0.7593, 0.2684, 0.6271], ["O", 0.3436, 0.8274, 0.9739], ["Zr", 0.479, 0.0338, 0.9134], ["O", 0.0203, 0.302, 0.5903], ["O", 0.4704, 0.7318, 0.7244], ["O", 0.8691, 0.3897, 0.9896], ["Zr", 0.3659, 0.3437, 0.9109], ["O", 0.4751, 0.2551, 0.5962], ["O", 0.8573, 0.1756, 0.7169], ["Zr", 0.8771, 0.3716, 0.9272], ["O", 0.4731, 0.7124, 0.6411], ["O", 0.1948, 0.6569, 0.8719], ["Zr", 0.5615, 0.491, 0.8402], ["O", 0.0512, 0.7612, 0.799], ["O", 0.7035, 0.8136, 0.6752], ["O", 0.396, 0.4521, 0.9624], ["O", 0.5446, 0.2186, 0.8226], ["O", 0.9241, 0.9382, 0.494], ["Zr", 0.789, 0.6177, 0.8841], ["O", 0.9455, 0.8273, 0.9722], ["O", 0.7132, 0.5785, 0.8267], ["O", 0.5381, 0.4156, 0.9018], ["O", 0.8916, 0.9857, 0.8761], ["O", 0.9609, 0.2901, 0.8742], ["O", 0.1427, 0.5615, 0.7078], ["O", 0.236, 0.3066, 0.9522], ["O", 0.0307, 0.7445, 0.7189], ["O", 0.6428, 0.079, 0.6669], ["Zr", 0.9803, 0.89, 0.7637], ["O", 0.5833, 0.4043, 0.5227], ["Zr", 0.5182, 0.553, 0.9406], ["O", 0.4184, 0.3033, 0.6856], ["Zr", 0.28, 0.4877, 0.8321], ["Zr", 0.097, 0.1404, 0.5786], ["O", 0.5081, 0.9322, 0.665], ["O", 0.9872, 0.2465, 0.7972], ["O", 0.4967, 0.6528, 0.5559], ["Zr", 0.7265, 0.4592, 0.6455], ["O", 0.3305, 0.8181, 0.8707], ["O", 0.2362, 0.1187, 0.8074], ["Zr", 0.7285, 0.4983, 0.5444], ["Zr", 0.2518, 0.7574, 0.9248], ["Zr", 0.4254, 0.9206, 0.5551], ["O", 0.0529, 0.4341, 0.7611], ["O", 0.3081, 0.0264, 0.9305], ["O", 0.2166, 0.6129, 0.7871], ["Zr", 0.907, 0.936, 0.5579], ["O", 0.9601, 0.0226, 0.7946], ["O", 0.7836, 0.9422, 0.9404], ["O", 0.4019, 0.1077, 0.7627], ["O", 0.3629, 0.4603, 0.6039], ["O", 0.9052, 0.5603, 0.5319], ["Zr", 0.37, 0.848, 0.6614], ["Zr", 0.2051, 0.7712, 0.8246], ["O", 0.2851, 0.8523, 0.5289], ["O", 0.8339, 0.8089, 0.7596], ["Zr", 0.9086, 0.6408, 0.5889]]}, "structure_after_r2scan": {"lattice_angstrom": [[12.219, 0.0, 0.0], [0.0, 12.219, 0.0], [0.0, 0.0, 32.107]], "sites_fractional": [["In", 0.0321, 0.0369, 0.4736], ["In", 0.2373, 0.2374, 0.4788], ["In", 0.0076, 0.559, 0.4871], ["In", 0.2524, 0.7483, 0.4709], ["In", 0.5269, 0.0303, 0.4709], ["In", 0.7363, 0.2569, 0.4711], ["In", 0.5189, 0.519, 0.4903], ["In", 0.8088, 0.8136, 0.4684], ["As", 0.1193, 0.3923, 0.4392], ["As", 0.3733, 0.1316, 0.4266], ["As", 0.1361, 0.8883, 0.4272], ["As", 0.3884, 0.6192, 0.4338], ["As", 0.6198, 0.3935, 0.4272], ["As", 0.8827, 0.1419, 0.4288], ["As", 0.6378, 0.8897, 0.4268], ["As", 0.8846, 0.6431, 0.4279], ["In", 0.0096, 0.2662, 0.3827], ["In", 0.2579, 0.0059, 0.3785], ["In", 0.0112, 0.761, 0.3797], ["In", 0.2514, 0.498, 0.3846], ["In", 0.5042, 0.2571, 0.3808], ["In", 0.7614, 0.0125, 0.3792], ["In", 0.5058, 0.7534, 0.383], ["In", 0.7549, 0.5066, 0.3813], ["As", 0.125, 0.125, 0.333], ["As", 0.375, 0.375, 0.333], ["As", 0.125, 0.625, 0.333], ["As", 0.375, 0.875, 0.333], ["As", 0.625, 0.125, 0.333], ["As", 0.875, 0.375, 0.333], ["As", 0.625, 0.625, 0.333], ["As", 0.875, 0.875, 0.333], ["In", 0.0, 0.0, 0.2854], ["In", 0.25, 0.25, 0.2854], ["In", 0.0, 0.5, 0.2854], ["In", 0.25, 0.75, 0.2854], ["In", 0.5, 0.0, 0.2854], ["In", 0.75, 0.25, 0.2854], ["In", 0.5, 0.5, 0.2854], ["In", 0.75, 0.75, 0.2854], ["As", 0.125, 0.375, 0.2378], ["As", 0.375, 0.125, 0.2378], ["As", 0.125, 0.875, 0.2378], ["As", 0.375, 0.625, 0.2378], ["As", 0.625, 0.375, 0.2378], ["As", 0.875, 0.125, 0.2378], ["As", 0.625, 0.875, 0.2378], ["As", 0.875, 0.625, 0.2378], ["In", 0.0, 0.25, 0.1903], ["In", 0.25, 0.0, 0.1903], ["In", 0.0, 0.75, 0.1903], ["In", 0.25, 0.5, 0.1903], ["In", 0.5, 0.25, 0.1903], ["In", 0.75, 0.0, 0.1903], ["In", 0.5, 0.75, 0.1903], ["In", 0.75, 0.5, 0.1903], ["As", 0.125, 0.125, 0.1427], ["As", 0.375, 0.375, 0.1427], ["As", 0.125, 0.625, 0.1427], ["As", 0.375, 0.875, 0.1427], ["As", 0.625, 0.125, 0.1427], ["As", 0.875, 0.375, 0.1427], ["As", 0.625, 0.625, 0.1427], ["As", 0.875, 0.875, 0.1427], ["In", 0.0002, 0.9946, 0.0932], ["In", 0.2523, 0.2479, 0.0945], ["In", 0.0027, 0.4963, 0.0963], ["In", 0.2575, 0.7433, 0.0954], ["In", 0.4986, 0.9994, 0.0947], ["In", 0.7471, 0.2477, 0.0937], ["In", 0.4945, 0.4973, 0.0918], ["In", 0.7534, 0.7476, 0.0951], ["As", 0.1257, 0.3723, 0.0475], ["As", 0.3669, 0.115, 0.0442], ["As", 0.1357, 0.8703, 0.0465], ["As", 0.3408, 0.5925, 0.047], ["As", 0.6164, 0.3605, 0.0421], ["As", 0.8516, 0.1002, 0.0471], ["As", 0.6117, 0.8582, 0.0489], ["As", 0.8805, 0.6191, 0.0487], ["In", 0.9706, 0.2535, 0.0151], ["In", 0.2735, 0.9669, 0.994], ["In", 0.0404, 0.7096, 0.0048], ["In", 0.2168, 0.4485, 0.978], ["In", 0.516, 0.2023, 0.9957], ["In", 0.715, 0.9812, 0.9958], ["In", 0.4696, 0.7296, 0.0105], ["In", 0.7465, 0.5032, 0.0029], ["Zr", 0.6309, 0.7314, 0.5414], ["O", 0.8473, 0.4298, 0.5983], ["O", 0.3461, 0.9483, 0.7077], ["O", 0.7591, 0.8302, 0.5302], ["O", 0.3974, 0.0578, 0.8602], ["O", 0.816, 0.3607, 0.7737], ["Zr", 0.5081, 0.012, 0.7202], ["O", 0.8022, 0.5857, 0.6558], ["Zr", 0.0526, 0.3698, 0.6477], ["O", 0.6749, 0.5937, 0.5028], ["O", 0.2327, 0.1899, 0.6021], ["Zr", 0.9591, 0.3817, 0.8238], ["Zr", 0.6735, 0.8013, 0.7838], ["O", 0.1738, 0.6896, 0.6031], ["O", 0.6111, 0.159, 0.7396], ["O", 0.1224, 0.6773, 0.5068], ["O", 0.6208, 0.0674, 0.8892], ["Zr", 0.1165, 0.6669, 0.6626], ["O", 0.1617, 0.8438, 0.6586], ["Zr", 0.8619, 0.25, 0.5798], ["Zr", 0.0563, 0.9495, 0.6785], ["Zr", 0.2277, 0.0297, 0.8691], ["Zr", 0.0651, 0.543, 0.8977], ["Zr", 0.0351, 0.5934, 0.7635], ["Zr", 0.1305, 0.7835, 0.5583], ["Zr", 0.9454, 0.2758, 0.7358], ["O", 0.5645, 0.5229, 0.6751], ["Zr", 0.3167, 0.6386, 0.7404], ["O", 0.9886, 0.2142, 0.9526], ["O", 0.797, 0.321, 0.5282], ["O", 0.7602, 0.5055, 0.9367], ["O", 0.6385, 0.4543, 0.6021], ["Zr", 0.1058, 0.2466, 0.9115], ["O", 0.3622, 0.4779, 0.7318], ["O", 0.5591, 0.0433, 0.974], ["Zr", 0.928, 0.1051, 0.8428], ["O", 0.0492, 0.0681, 0.6384], ["O", 0.7416, 0.6368, 0.5791], ["O", 0.5894, 0.604, 0.989], ["O", 0.615, 0.1609, 0.498], ["O", 0.5454, 0.8673, 0.9011], ["O", 0.1291, 0.1343, 0.513], ["O", 0.9591, 0.7242, 0.6467], ["Zr", 0.8569, 0.717, 0.6983], ["O", 0.3638, 0.2914, 0.5145], ["Zr", 0.5097, 0.4066, 0.7154], ["O", 0.1149, 0.8357, 0.9172], ["Zr", 0.4988, 0.2406, 0.5375], ["O", 0.4051, 0.352, 0.8455], ["Zr", 0.5735, 0.695, 0.69], ["O", 0.9613, 0.7601, 0.566], ["O", 0.7441, 0.2559, 0.9244], ["O", 0.9178, 0.1033, 0.5609], ["O", 0.2908, 0.7931, 0.7732], ["O", 0.7249, 0.9084, 0.8224], ["O", 0.5719, 0.8501, 0.5858], ["O", 0.9197, 0.8938, 0.7046], ["O", 0.8922, 0.5699, 0.7293], ["O", 0.4801, 0.2005, 0.9275], ["O", 0.3461, 0.8993, 0.6061], ["O", 0.4499, 0.0466, 0.5299], ["O", 0.587, 0.4179, 0.7744], ["Zr", 0.1996, 0.3866, 0.7306], ["Zr", 0.7149, 0.9281, 0.8833], ["Zr", 0.7712, 0.5252, 0.7706], ["O", 0.0803, 0.0956, 0.8815], ["O", 0.5927, 0.5995, 0.8893], ["O", 0.2608, 0.2137, 0.8756], ["Zr", 0.6755, 0.2448, 0.791], ["O", 0.6883, 0.6483, 0.737], ["Zr", 0.9327, 0.8328, 0.9174], ["O", 0.0895, 0.2694, 0.7072], ["O", 0.5939, 0.9059, 0.7491], ["O", 0.2572, 0.4466, 0.896], ["Zr", 0.37, 0.1926, 0.8164], ["O", 0.0389, 0.528, 0.6322], ["O", 0.6696, 0.3427, 0.6965], ["O", 0.1181, 0.9602, 0.7378], ["O", 0.7774, 0.7644, 0.8895], ["O", 0.4056, 0.6485, 0.9276], ["Zr", 0.4928, 0.5422, 0.6093], ["O", 0.5108, 0.8099, 0.5092], ["O", 0.7944, 0.9425, 0.6075], ["Zr", 0.6552, 0.9082, 0.6351], ["O", 0.0727, 0.945, 0.5648], ["Zr", 0.2647, 0.9673, 0.767], ["O", 0.0554, 0.4125, 0.935], ["O", 0.4134, 0.5681, 0.8369], ["O", 0.2783, 0.69, 0.6843], ["O", 0.9078, 0.3668, 0.6802], ["O", 0.2679, 0.3342, 0.7861], ["O", 0.95, 0.6623, 0.9032], ["O", 0.2146, 0.3728, 0.6638], ["Zr", 0.346, 0.2894, 0.6296], ["O", 0.5546, 0.7459, 0.8202], ["O", 0.675, 0.3535, 0.8451], ["O", 0.1003, 0.4473, 0.8448], ["O", 0.1488, 0.6156, 0.9587], ["O", 0.7705, 0.1627, 0.8313], ["O", 0.9125, 0.5445, 0.8059], ["O", 0.184, 0.9127, 0.8259], ["O", 0.9003, 0.4682, 0.8794], ["Zr", 0.6233, 0.2358, 0.8862], ["Zr", 0.4816, 0.7287, 0.8728], ["Zr", 0.7081, 0.1817, 0.6856], ["O", 0.7597, 0.2398, 0.628], ["O", 0.3402, 0.8151, 0.9749], ["Zr", 0.4746, 0.0178, 0.9156], ["O", 0.0203, 0.2739, 0.5973], ["O", 0.4677, 0.6907, 0.7348], ["O", 0.867, 0.3758, 0.991], ["Zr", 0.3623, 0.3221, 0.9117], ["O", 0.4745, 0.2282, 0.5972], ["O", 0.841, 0.1601, 0.7174], ["Zr", 0.8736, 0.3534, 0.929], ["O", 0.4631, 0.6854, 0.6397], ["O", 0.1869, 0.6419, 0.8751], ["Zr", 0.5575, 0.4747, 0.8411], ["O", 0.05, 0.7396, 0.8026], ["O", 0.714, 0.7866, 0.6709], ["O", 0.3906, 0.4287, 0.9641], ["O", 0.5422, 0.2008, 0.8229], ["O", 0.9187, 0.9259, 0.4954], ["Zr", 0.7861, 0.6009, 0.8855], ["O", 0.9351, 0.8115, 0.9756], ["O", 0.7074, 0.5683, 0.8267], ["O", 0.5333, 0.3969, 0.9026], ["O", 0.8854, 0.9712, 0.8792], ["O", 0.9582, 0.2719, 0.8752], ["O", 0.1494, 0.5445, 0.7147], ["O", 0.2314, 0.2817, 0.9521], ["O", 0.035, 0.7225, 0.7216], ["O", 0.6171, 0.049, 0.6678], ["Zr", 0.9779, 0.8674, 0.767], ["O", 0.5824, 0.3879, 0.5268], ["Zr", 0.5122, 0.532, 0.9426], ["O", 0.4284, 0.2896, 0.6864], ["Zr", 0.2759, 0.4639, 0.8338], ["Zr", 0.0982, 0.1159, 0.5815], ["O", 0.5145, 0.864, 0.6747], ["O", 0.9766, 0.2279, 0.7965], ["O", 0.5036, 0.6055, 0.5526], ["Zr", 0.7496, 0.4334, 0.6503], ["O", 0.3266, 0.7979, 0.873], ["O", 0.2336, 0.0974, 0.8078], ["Zr", 0.732, 0.4795, 0.5472], ["Zr", 0.2463, 0.7416, 0.9274], ["Zr", 0.423, 0.8972, 0.5511], ["O", 0.0477, 0.4148, 0.7642], ["O", 0.3035, 0.0109, 0.9311], ["O", 0.2142, 0.5903, 0.7915], ["Zr", 0.8968, 0.9195, 0.5594], ["O", 0.9528, 0.0004, 0.7976], ["O", 0.778, 0.9267, 0.9425], ["O", 0.4038, 0.0768, 0.7659], ["O", 0.3758, 0.4379, 0.6074], ["O", 0.9047, 0.5437, 0.5373], ["Zr", 0.351, 0.8294, 0.6599], ["Zr", 0.2053, 0.7494, 0.826], ["O", 0.2771, 0.8325, 0.527], ["O", 0.8379, 0.7769, 0.7634], ["Zr", 0.9009, 0.6154, 0.5992]]}, "definitions": "The barrier for holes is the channel's valence edge less the insulator's, and that for electrons is the insulator's conduction edge less the channel's. By our own rule, the glass's valence edge passes over one filled level for every 20 anions, which in oxides usually puts it 0.2 to 0.7 eV under the highest, and with nitrogen can put it further. Its conduction edge passes over up to as many empty levels that are spread over fewer than ten atoms.", "run_times": ["r²SCAN and HSE06 on the channel's crystal in our DFT code (8 atoms): 52 s on 16 vCPUs (AMD EPYC).", "melt, quench and vibrations of the glass with PET-MAD, 6 runs (99 atoms): 888 to 1,535 s each on 4 vCPUs (AMD EPYC, Intel Xeon).", "r²SCAN relaxation of the glass in our DFT code, 6 runs (99 atoms): 70 to 394 s each on 16 vCPUs (AMD EPYC, Intel Xeon).", "levels of the glass in our DFT code, once with HSE06 and twice with dielectric-dependent PBE0, 6 runs (99 atoms): 195 to 486 s each on 16 vCPUs (AMD EPYC, Intel Xeon).", "melt and quench of the insulator on the channel with PET-MAD, 10 runs (250 atoms): 930 to 10,585 s each on 16 vCPUs (AMD EPYC, Intel Xeon).", "r²SCAN relaxation of the stack in our DFT code, 10 runs (250 atoms): 260 to 533 s each on 16 vCPUs (AMD EPYC, Intel Xeon)."]}